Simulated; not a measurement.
{"formula": "C18H15Cl3N2Zn", "space_group": "P-1", "property": "effective masses", "method": {"name": "r²SCAN+rVV10 without spin–orbit coupling or phonons, as the bare bands' conductivity masses, averaged over each edge's carriers at 300 K", "program": "The DFT code and BoltzTraP2 26.3.1"}, "notes": ["A carrier's mass is the harmonic mean over directions.", "The distance to the next band is the least at one k-point, among the states within 0.1 eV of the edge.", "A density-of-states mass gives the effective density of states at 300 K, and can lie under the conductivity mass where a band isn't parabolic.", "Values are capped at 50 mₑ. A heavier mass is only rough, and the interpolation's noise can make it far too light.", "Coordinates of k are in the reciprocal axes of the conventional cell.", "The remaining notes are on the crystal's structure and ground state.", "In a crystal of molecules, the gap in r²SCAN+rVV10 was typically 35 to 45% narrower than by G₀W₀ in our tests."], "structure": {"cell": {"a": 8.066, "b": 9.396, "c": 11.629, "alpha": 99.93, "beta": 94.79, "gamma": 106.2}, "sites": [["N", "2i", 0.0488, 0.2604, 0.0656], ["N", "2i", 0.3599, 0.4989, 0.2991], ["H", "2i", -0.0029, 0.3389, 0.0381], ["H", "2i", 0.0165, 0.1312, 0.7453], ["H", "2i", 0.0271, 0.1315, 0.5543], ["H", "2i", 0.045, 0.4762, 0.3535], ["H", "2i", 0.1098, 0.6976, 0.5257], ["H", "2i", 0.2526, -0.0228, 0.1737], ["H", "2i", 0.272, 0.3471, 0.9955], ["H", "2i", 0.2695, 0.7547, 0.887], ["H", "2i", 0.2596, 0.5805, 0.6935], ["H", "2i", 0.3178, 0.129, 0.7121], ["H", "2i", 0.3289, 0.1337, 0.5174], ["H", "2i", 0.4148, 0.1646, 0.0601], ["H", "2i", 0.4405, 0.9432, 0.78], ["H", "2i", 0.4103, 0.7613, 0.5696], ["H", "2i", 0.4193, 0.4241, 0.7759], ["Zn", "2i", 0.2602, 0.6504, 0.23], ["C", "2i", 0.0266, 0.0557, 0.1659], ["C", "2i", 0.0207, 0.3049, 0.4566], ["C", "2i", 0.048, 0.8386, 0.8744], ["C", "2i", 0.0731, 0.0493, 0.7742], ["C", "2i", 0.0997, 0.2073, 0.5033], ["C", "2i", 0.1063, 0.4019, 0.3901], ["C", "2i", 0.1959, 0.0582, 0.1426], ["C", "2i", 0.2083, 0.2627, 0.0432], ["C", "2i", 0.2166, 0.8368, 0.8547], ["C", "2i", 0.2387, 0.0479, 0.7564], ["C", "2i", 0.2652, 0.2083, 0.4833], ["C", "2i", 0.2757, 0.4042, 0.3673], ["C", "2i", 0.2861, 0.161, 0.0815], ["C", "2i", 0.3097, 0.9413, 0.7963], ["C", "2i", 0.357, 0.3067, 0.4153], ["C", "2i", 0.3907, 0.59, 0.674], ["C", "2i", 0.4726, 0.6877, 0.6069], ["C", "2i", 0.4797, 0.4993, 0.72], ["Cl", "2i", 0.0303, 0.4266, 0.8348], ["Cl", "2i", 0.3328, 0.8636, 0.3679], ["Cl", "2i", 0.3948, 0.6742, 0.0695]], "relaxed_in": "r²SCAN+rVV10", "starting_structure": "a measured one from the Crystallography Open Database"}, "values": {"electron_mass_mₑ": "over 50", "electron_masses_by_direction_mₑ": {"at 6° from b": 36, "at 10° from the normal to the bc plane": 40, "at 6° from the normal to the ab plane": "over 50"}, "electron_density_of_states_mass_mₑ": 11, "effective_density_of_conduction_states_at_300_K_per_cm3": 8.5e+20, "conduction_bottom_at": "zone-boundary point k = (0, 0, 0.5)", "distance_to_the_next_conduction_band_eV": 0.15, "hole_mass_mₑ": 3.9, "hole_masses_by_direction_mₑ": {"at 4° from the normal to the bc plane": 2.5, "at 21° from the normal to the ac plane": 3.7, "at 13° from c": 11}, "hole_density_of_states_mass_mₑ": 3.3, "effective_density_of_valence_states_at_300_K_per_cm3": 1.5e+20, "valence_top_at": "Γ", "distance_to_the_next_valence_band_eV": 0.16}, "ground_state": {"method": "r²SCAN+rVV10", "program": "dft", "energy_above_hull_meV_per_atom": 162, "magnetic_order": "none"}, "notes_on_the_results": {"notes": ["The conduction band comes within 0.02 eV of its bottom at Γ too.", "Electrons, whose edge lies at the zone-boundary point k = (0, 0, 0.5): 36.5 mₑ at 6° from b, 40.5 at 10° from the normal to the bc plane and 290 at 6° from the normal to the ab plane, with a harmonic mean of 54. Their band comes within 0.02 eV of that edge at Γ, where the gap counts as direct. Their density-of-states mass, with all bands and valleys, is 10.5 mₑ. At the edge's own wavevector, the next band lies 0.18 eV higher. Among the states within 0.1 eV of the edge, that vertical distance falls to about 0.15 eV.", "The remaining notes are on the crystal's structure and ground state.", "Its volume ends 7% smaller than in the measured structure from which it began. The calculation leaves out thermal and zero-point expansion."], "on_the_method": {"known_error": "We have no test on crystals of molecules or on bands as narrow as its electrons' and holes', whose masses depend strongly on the functional, and whose real carriers often hop as small polarons."}}, "run_times": {"this_property": ["r²SCAN+rVV10 single point with band energies, 5 runs (78 atoms, 18 k-points): from 14 s (bands at 7 k-points) to 1.7 min (bands at 320 k-points) on 16 vCPUs, summing to 4.8 min.", "BoltzTraP2, band interpolation and Boltzmann transport (78 atoms, 6 bands, 272 irreducible k-points): 3 s on 4 vCPUs (AMD EPYC).", "Together these used 78 vCPU-minutes."]}}